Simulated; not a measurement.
{"material": "A free film of body-centred tetragonal (P4₂/mnm) ZnO with (100) faces, 3 layers of cations thick, at its crystal's own lattice, bare", "series": ["A free film of body-centred tetragonal (P4₂/mnm) ZnO with (100) faces, at its crystal's own lattice, bare. What changes is the thickness.", "A free film of a compound in the phase body-centred tetragonal (P4₂/mnm) with (100) faces, 3 layers of cations thick, at its crystal's own lattice, bare. What changes is the compound."], "method": "Plane-wave PAW DFT in VASP 6.6.1, with static nuclei and a 600 eV cutoff, on a neutral periodic film of Zn6O6 with 14 Å of vacuum and a dipole correction. It was cut from the crystal's r²SCAN+rVV10 structure (indexed on a cell of 5.492, 5.492 and 3.254 Å at 90.0°, 90.0° and 90.0°), with a face of 3.254 × 5.492 Å at 90.0°. Energies are on a 3×3 k-mesh that is shifted off Γ. Levels are on a 6×4 one with Γ, which can miss a band's edge, and so are HSE06's energies, as differences from r²SCAN+rVV10's. One-shot HSE06 is HSE06's energy and levels on r²SCAN+rVV10's orbitals, without self-consistency. There is no vibrational energy, substrate or electrode. The learned potential PET-MAD, with an electrostatic term of ours, relaxed 321 arrangements of a face on 2 cuts of the crystal, with the inside held, and then 44 whole films. With its steps, r²SCAN+rVV10 relaxed 1 structure. No larger cell was searched, and no other phase unless the film fell into it. Every atom was free, with no symmetry. The other functionals' values are single points on that structure and on its crystal's. By our own marks, a film keeps its phase if at most a twentieth of its middle layers' bonds break, as few are new, and as vectors they lie within 0.35 Å of the crystal's on average. A bond that moves by over 1.2 Å counts as broken.", "known_errors": ["r²SCAN+rVV10's bare surface energies, as means over Wulff shapes, against 17 measured on oxides, nearly all by calorimetry on powders: 28% off on average (our mark is 25%), and 7 are too large in size; the changes between them are 79% off (mark 50%), and 37 of 49 go the right way. This missed our marks. The measurements disagree too: monoclinic ZrO2 has 3.45 J/m² by its heat of solution (Radha et al., 2009), and 1.93 by that of adsorbing water (Drazin and Castro, 2015).", "r²SCAN+rVV10's shifts of the outer atoms, against 18 from diffraction on TiO2, Al2O3, MgO and ZnO: 64% off on average (our mark is 40%), and 12 are too large in size; 16 of 18 have the right sign. This missed our marks.", "The crystals' ionisation energies in HSE06, one-shot or self-consistent, against 9 from photoemission on oxides and GaN: 7% off on average (our mark is 10%), and 3 are too large in size; the changes between them are 71% off (mark 50%), and 24 of 27 go the right way. This missed our marks.", "A search with twice the effort, from another seed, found a lower form, by over 0.02 J/m², in 0 of 40 bare films that keep their phase. The largest gain was 0.00 J/m², or 0% of their mean surface energy.", "The records give the forms so found, but a film with no such start may have missed as much.", "In PBEsol, Quantum ESPRESSO's energies for each area differ from VASP's by 1.1% on average, in 82 of our bare films.", "On average over the 27 of our bare ZnO films that had both, one-shot HSE06 differs from self-consistent HSE06 by 0.4% in the energy for each area, +0.32 eV (+5.0%) in the ionisation energy and +0.09 eV (+3.4%) in the gap."], "thickness_at_the_crystal's_density_nm": 0.82, "r²SCAN+rVV10_phase": "Of the 16 bonds that its middle has as cut, it has broken 0, and it has made 0 new. As vectors they lie 0.19 Å from the crystal's. The coordination there is 3.9. So it keeps its phase.", "energies": {"about": "The film's energy over that of its crystal, for the area of its two faces, so it's their mean.", "surface_energy_J_per_m2": {"r²SCAN+rVV10": 0.911, "r²SCAN": 0.761, "PBEsol": 0.665, "LDA": 0.764, "one-shot HSE06": 0.661, "HSE06": 0.664, "spread_as_percent_of_the_main_value": 27}, "the_compound's_usual_phase": "wurtzite (P6₃mc)", "the_film's_energy_over_that_phase's_crystal_meV_per_cation": {"r²SCAN+rVV10": 415.5, "r²SCAN": 348.4, "PBEsol": 309.4, "LDA": 357.2, "one-shot HSE06": 296.6, "HSE06": 295.7}, "its_own_crystal's_part_of_that_meV_per_cation": {"r²SCAN+rVV10": 76.7, "r²SCAN": 65.5, "PBEsol": 61.9, "LDA": 73.0, "one-shot HSE06": 50.7, "HSE06": 48.9}}, "r²SCAN+rVV10_stress": {"about": "The film's stress beyond its crystal's, as the mean of its two faces. It's positive where a face would shrink, and x is along the cell's first axis.", "surface_stress_N_per_m": {"xx": -1.33, "yy": -1.54, "xy": 0.0}}, "levels_eV": {"the_top's_vacuum_over_the_bottom's": {"r²SCAN+rVV10": 0.0, "r²SCAN": 0.0, "PBEsol": 0.0, "LDA": 0.0, "HSE06": 0.0}, "about_the_edges": "Against the vacuum beside each face. The film's own edges are its last filled and first empty levels, wherever in the film they lie. The crystal's edges are those of the bulk, placed by the mean potential at the middle layers' cations, so they leave out surface states and confinement.", "the_film's_own_edges": {"r²SCAN+rVV10": {"top": {"ionisation_energy": 5.74, "electron_affinity": 4.23}, "bottom": {"ionisation_energy": 5.74, "electron_affinity": 4.23}, "gap": 1.51}, "one-shot HSE06": {"top": {"ionisation_energy": 6.84, "electron_affinity": 3.94}, "bottom": {"ionisation_energy": 6.84, "electron_affinity": 3.94}, "gap": 2.9}, "HSE06": {"top": {"ionisation_energy": 6.54, "electron_affinity": 3.73}, "bottom": {"ionisation_energy": 6.54, "electron_affinity": 3.73}, "gap": 2.81}}, "the_crystal's_edges": {"r²SCAN+rVV10": {"top": {"ionisation_energy": 5.99, "electron_affinity": 4.83}, "bottom": {"ionisation_energy": 5.99, "electron_affinity": 4.83}, "gap": 1.16}, "one-shot HSE06": {"top": {"ionisation_energy": 7.08, "electron_affinity": 4.48}, "bottom": {"ionisation_energy": 7.08, "electron_affinity": 4.48}, "gap": 2.6}, "HSE06": {"top": {"ionisation_energy": 6.8, "electron_affinity": 4.27}, "bottom": {"ionisation_energy": 6.8, "electron_affinity": 4.27}, "gap": 2.53}}}, "r²SCAN+rVV10_structure": {"about": "Coordinations are Hoppe's effective ones, with their weighted bond lengths. An anion's charge is Bader's, with its hydrogens'. A face's anions are those down to 1.2 Å under its outer layer of cations.", "space_group_within_0.05_A": "Pmn2_1", "its_cut_leaves_two_like_faces": true, "the_crystal": {"coordination": 4.0, "bond_A": 1.966, "bader_charge_e": 1.27, "anions": ["4 O on 4 cations at 1.97 Å, -1.27 e"]}, "layers_of_cations_from_the_top": {"coordination": [3.4, 3.9, 3.4], "bond_A": [1.914, 1.952, 1.914], "bader_charge_e": [1.25, 1.26, 1.25]}, "spacings_between_them_A": [2.584, 2.584], "their_changes_from_the_crystal's_percent": [-5.9, -5.9], "each_face's_anions_and_any_foreign_ones_inside": {"top": ["1 O on 3 cations at 1.87 Å, -1.24 e", "1 O on 4 cations at 1.96 Å, -1.26 e"], "bottom": ["1 O on 3 cations at 1.87 Å, -1.24 e", "1 O on 4 cations at 1.96 Å, -1.26 e"]}, "cell_A": [[3.254, 0.0, 0.0], [0.0, 5.492, 0.0], [0.0, 0.0, 20.0]], "fractional_positions": {"O": "0.0004 0.3211 0.6506; 0.5007 0.8195 0.6178; 0.5003 0.1902 0.5172; 0.0007 0.6901 0.4828; 0.0003 0.3188 0.3822; 0.5005 0.8204 0.3494", "Zn": "0.0007 0.6526 0.6357; 0.5003 0.1798 0.6227; 0.5008 0.8349 0.5142; 0.0003 0.3349 0.4858; 0.0004 0.6789 0.3773; 0.5002 0.1518 0.3643"}}, "run_times": ["a crystal's r²SCAN+rVV10 relaxation in VASP, with steps from PET-MAD (8 atoms): 727 s on 16 vCPUs (AMD EPYC).", "a search of the faces with the learned potential PET-MAD, 3 runs (12 atoms): 64 to 109 s each on 16 vCPUs (AMD EPYC).", "a film's r²SCAN+rVV10 relaxation in VASP, with steps from PET-MAD (12 atoms): 282 s on 8 vCPUs (Intel Xeon).", "relaxations with the learned potential PET-MAD (12 atoms): 23 s on 8 vCPUs (AMD EPYC).", "a film's single points in VASP, in r²SCAN+rVV10, r²SCAN, PBEsol and the LDA, with Bader's charges by critic2 (12 atoms): 365 s on 8 vCPUs (Intel Xeon).", "a film's one-shot HSE06 single point in VASP, after one in r²SCAN+rVV10 (12 atoms): 255 s on 16 vCPUs (Intel Xeon).", "a film's HSE06 single point in VASP, after one in r²SCAN+rVV10 (12 atoms): 2,240 s on 16 vCPUs (AMD EPYC).", "a crystal's single points in VASP, in r²SCAN+rVV10, r²SCAN, PBEsol and the LDA, with Bader's charges by critic2, 2 runs (4 to 8 atoms): 258 to 301 s each on 8 vCPUs (AMD EPYC).", "a crystal's one-shot HSE06 single point in VASP, after one in r²SCAN+rVV10, 2 runs (8 atoms): 255 to 351 s each on 16 vCPUs (AMD EPYC).", "a crystal's HSE06 single point in VASP, after one in r²SCAN+rVV10, 3 runs (4 to 8 atoms): 2,383 to 4,555 s each on 32 vCPUs (AMD EPYC, Intel Xeon).", "a crystal's single points in VASP, in r²SCAN+rVV10, r²SCAN, PBEsol and the LDA, with Bader's charges by critic2 (8 atoms): 472 s on 16 vCPUs (AMD EPYC).", "a crystal's r²SCAN+rVV10 relaxation in VASP, with steps from PET-MAD, 4 runs (2 to 4 atoms): 198 to 322 s each on 8 vCPUs (AMD EPYC).", "a crystal's one-shot HSE06 single point in VASP, after one in r²SCAN+rVV10 (4 atoms): 370 s on 8 vCPUs (AMD EPYC)."]}